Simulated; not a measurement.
{"formula": "ScZr5Ni6", "space_group": "Immm", "property": "electric field gradients and quadrupole couplings", "method": {"name": "r²SCAN", "program": "our DFT code", "known_error": "In our tests on 74 crystals, none a known magnet or with a U, 83 quadrupole couplings lay typically 10% from the measured ones, but small ones can be far off, and in four salts with nearly degenerate d orbitals Fe's Mössbauer splittings were mostly 1.6 to 3 times too large."}, "notes": ["The gradients are for atoms at rest. Vzz is the tensor's principal value of largest size. A coupling is the size of eQVzz/h, for the isotope's tabulated quadrupole moment Q (Stone, IAEA, INDC(NDS)-0833, 2021). A site's number counts its element's sites in the structure's order.", "The remaining notes are on the crystal's structure and ground state.", "r²SCAN can give a metal moments that are too large, or that the real one lacks, and can choose the wrong order."], "caution": "Some of these results are doubtful; see the notes after them.", "values": {"sites": {"Sc": {"Vzz_1e21_V_per_m2": -1.7, "asymmetry": 0.5, "Vzz_axis": "along a", "isotope": "45Sc", "quadrupole_coupling_size_MHz": 9.07, "highest_NQR_line_MHz": 1.89}, "Zr1": {"Vzz_1e21_V_per_m2": -2.5, "asymmetry": 0.83, "isotope": "91Zr", "quadrupole_coupling_size_MHz": 10.6, "highest_NQR_line_MHz": 2.89}, "Zr2": {"Vzz_1e21_V_per_m2": 3.8, "asymmetry": 0.27, "isotope": "91Zr", "quadrupole_coupling_size_MHz": 16.2, "highest_NQR_line_MHz": 4.77}, "Zr3": {"Vzz_1e21_V_per_m2": 0.9, "asymmetry": 0.15, "isotope": "91Zr", "quadrupole_coupling_size_MHz": 3.85, "highest_NQR_line_MHz": 1.15}, "Ni1": {"Vzz_1e21_V_per_m2": -2.6, "asymmetry": 0.62, "isotope": "61Ni", "quadrupole_coupling_size_MHz": 10.2, "highest_NQR_line_MHz": 5.41}, "Ni2": {"Vzz_1e21_V_per_m2": -1.2, "asymmetry": 0.66, "isotope": "61Ni", "quadrupole_coupling_size_MHz": 4.7, "highest_NQR_line_MHz": 2.52}}}, "structure": {"cell": {"a": 4.458, "b": 6.571, "c": 13.249}, "sites": [["Sc", "2a", 0, 0, 0], ["Zr", "2d", 0.5, 0, 0.5], ["Zr", "4i", 0, 0, 0.347], ["Zr", "4j", 0.5, 0, 0.1722], ["Ni", "4h", 0, 0.2863, 0.5], ["Ni", "8l", 0, 0.2274, 0.1764]], "relaxed_in": "r²SCAN", "starting_structure": "a calculated one from the Alexandria database"}, "ground_state": {"method": "r²SCAN", "program": "our DFT code", "energy_above_hull_meV_per_atom": 112, "magnetic_order": "antiferromagnetic"}, "notes_on_the_results": {"notes": ["The gradient at Ni1 and Ni2 is less sure than the known error says. In our repeats of gradients over 0.3 × 10²¹ V/m² that passed our other checks, our DFT code's and VASP's sizes differed by over a quarter at 17 of 48 sites of Ni and 12 of 44 of Ir, against 4% of all others.", "At Zr1, Zr2, Zr3, Ni1 and Ni2, a coarser mesh of k-points may change the gradient by up to a quarter, or by 0.04 × 10²¹ V/m² where it is small.", "The gradients are those of the magnetic state, whose order, uneven filling of the orbitals or slight distortion can give a site a gradient or an asymmetry that the structure's symmetry forbids. Where it makes a site's atoms differ, the largest is given. Vzz runs from −1.20 to −1.08 at Ni2. An NQR line leaves out the hyperfine field of that order, which would split it.", "Where the asymmetry is near 1, Vzz's sign and axis say little."]}, "run_times": {"this_property": ["Our DFT code, r²SCAN single point with electric field gradients, 2 runs (24 atoms, spin-polarised): 6.2 min (288 k-points) and 8.0 min (525 k-points) on 16 vCPUs."]}}